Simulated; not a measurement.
{"formula": "Rb(HF)(H2PO4)", "space_group": "Pna2_1", "property": "Pockels effect", "method": {"name": "r²SCAN perturbation theory for χ⁽²⁾, the Raman tensors, the Born charges and the vibrations at Γ, in a clamped cell at 0 K and at low optical frequency", "program": "The DFT code, with our own scripts for combining those by Veithen, Gonze and Ghosez's formula", "known_error": "The error of these figures isn't known, since our tests against measurement counted no such run."}, "notes": ["The groups that contain hydrogen are held in one orientation here. In a real crystal such groups often turn or are disordered, which can average their share of the effect away.", "The remaining notes are on the crystal's structure and ground state.", "The gap in r²SCAN is typically 20 to 30% too narrow, by our tests."], "caution": "Some of these results are doubtful; see the notes after them.", "structure": {"cell": {"a": 9.032, "b": 4.628, "c": 11.954}, "sites": [["Rb", "4a", 0.1544, 0.1307, 0], ["H", "4a", 0.1025, 0.8644, 0.2923], ["H", "4a", 0.1027, 0.2493, 0.595], ["H", "4a", 0.214, 0.6801, 0.7909], ["P", "4a", 0.0222, 0.4221, 0.2552], ["O", "4a", 0.0249, 0.4695, 0.6421], ["O", "4a", 0.0988, 0.6645, 0.3273], ["O", "4a", 0.1135, 0.673, 0.8292], ["O", "4a", 0.1287, 0.1684, 0.2474], ["F", "4a", 0.1579, 0.0996, 0.5492]], "relaxed_in": "r²SCAN", "starting_structure": "a measured one from the Crystallography Open Database"}, "values": {"largest_r_pm_per_V": null, "largest_n3r_pm_per_V": null, "largest_n3r_over_the_permittivity_along_the_field_pm_per_V": null}, "ground_state": {"method": "r²SCAN", "program": "dft", "energy_above_hull_meV_per_atom": 0, "magnetic_order": "none"}, "notes_on_the_results": {"notes": ["This run failed a check, so its figures are only in these notes, as calculated, and aren't given as values. The polar vibrations' springs are so weak, above all that of the one at 31 cm⁻¹, that an error of 0.06 eV/Å² in the force constants could change the result by more than a quarter. That vibration's kinetic energy is 41% Rb, 29% O, 16% F and 14% P. Most of the result comes from the ions, and a proton lies in a short hydrogen bond. Harmonic vibrations describe such a bond poorly, since they leave out the proton's zero-point motion and tunnelling.", "The electrons' response keeps r²SCAN's own gap, which is about 6.5 eV on its k-mesh, though a mesh can miss the band edges. The cell is clamped, as above its acoustic resonances, so the part that a piezoelectric strain adds is left out.", "r in pm/V, with its electrons' and its ions' parts in brackets, and x, y and z along a, b and c: r₃₃ = −0.88 (+0.04, −0.92), r₂₃ = +0.78 (+0.02, +0.76), r₄₂ = +0.69 (+0.02, +0.67), r₁₃ = +0.54 (−0.06, +0.60), r₅₁ = −0.20 (−0.06, −0.15), and symmetry gives the rest.", "The largest coefficient for any polarisation of the light and direction of the field is 0.88 pm/V, for light polarised along c and a field along c. The clamped permittivity along that field is 4.69.", "Of that coefficient, taken as positive, the electrons give −0.04 pm/V and the ions +0.92. The ions' largest parts come from the vibrations at 66 cm⁻¹ (+0.83 pm/V, with its kinetic energy 47% on F, 30% on O and 14% on P), 31 cm⁻¹ (+0.37 pm/V, with 41% on Rb, 29% on O, 16% on F and 14% on P) and 47 cm⁻¹ (−0.31 pm/V, with 67% on Rb, 17% on F and 11% on O). With the force constants stiffer by an assumed error of 0.06 eV/Å², the largest r would be about 0.60 pm/V. With them as much softer, it could change far more.", "The electrons' refractive index n at low frequency is 1.473 for light polarised along a, 1.485 along b and 1.445 along c. A field E changes the refractive index n by −n³rE/2.", "The product n³r reaches 2.65 pm/V, for about the same light and field as r.", "The ratio of n³r to the clamped permittivity along the field reaches 0.56 pm/V, for about the same light and field as r.", "A proton lies in a short hydrogen bond, which harmonic vibrations describe poorly, so the ions' part is rough."]}, "run_times": {"this_property": ["r²SCAN DFPT Raman tensors and χ⁽²⁾ with their ground state (40 atoms, 16 k-points, 30-point k-mesh for the density and further k-points of its own for the field's response): 69 s on 16 vCPUs (AMD EPYC).", "r²SCAN DFPT Γ-point phonons, permittivity and Born charges with their ground state (40 atoms, 24 k-points, further k-points of its own for the field's response): 2.4 min on 16 vCPUs (Intel Xeon).", "Together these used 56 vCPU-minutes."]}}